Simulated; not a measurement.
{"formula": "Pd4TlSb2As", "space_group": "Imm2", "property": "Bader charges", "method": {"name": "r²SCAN, with Bader's analysis of the density", "program": "our DFT code", "known_error": "In our tests on over 100 crystals, our DFT code's and VASP's mean charges of an element differed by 0.01 e in the median, and by about 0.3 e at most, in perchlorates, where our DFT code's match a calculation with all the electrons."}, "notes": ["Sites are numbered by element in the order of the structure's list, and are given only where an element's atoms differ by 0.05 e or more.", "A Bader charge is not an oxidation state: in a salt it's usually smaller, and in an alloy it also counts how the atoms share the space.", "Our own script averages the atoms' charges, and gives any maximum of the density on a bond between two like atoms of a non-metal or metalloid to those atoms.", "Electrons between the atoms, as in an electride, count as an atom's unless the density has a maximum there.", "The values leave out spin–orbit coupling."], "caution": "The crystal's structure or ground state is in some doubt; see the notes after the results.", "structure": {"cell": {"a": 4.01, "b": 11.738, "c": 6.75}, "sites": [["Pd", "4d", 0, 0.1196, 0], ["Pd", "4d", 0, 0.3617, 0.0921], ["Tl", "2a", 0, 0, 0.4], ["Sb", "4d", 0, 0.2798, 0.7121], ["As", "2b", 0, 0.5, 0.3738]], "relaxed_in": "r²SCAN", "starting_structure": "a calculated one, made by putting other elements into a structure from the Materials Project or the Crystallography Open Database and relaxing it with the learned potential PET-OMat"}, "values": {"mean_charges_e": {"Pd": -0.28, "Tl": 0.33, "Sb": 0.42, "As": -0.04}, "charges_of_unlike_sites_e": {"Pd1": -0.25, "Pd2": -0.31}, "mean_basin_volumes_Å3": {"Pd": 18.2, "Tl": 23.3, "Sb": 22.2, "As": 18.2}}, "ground_state": {"method": "r²SCAN", "program": "our DFT code", "energy_above_hull_meV_per_atom": 12, "magnetic_order": "none"}, "notes_on_the_results": {"notes": ["The remaining notes are on the crystal's structure and ground state.", "The crystal's relaxation moved far from the starting structure."]}, "run_times": {"this_property": ["Our DFT code, r²SCAN single point with Bader charges (8 atoms, 540 k-points): 65 s on 4 vCPUs (Intel Xeon)."]}}